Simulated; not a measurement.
{"formula": "BaPdF6", "space_group": "R-3m", "property": "lattice thermal conductivity", "of": {"temperature_K": 300}, "method": {"name": "harmonic phonons by finite displacements in r²SCAN", "program": "Our DFT code for the forces and phonopy 4.13 for the interpolation, with our own scripts for the force constants and sums", "known_error": "In our tests of r²SCAN, 11 of 136 crystals with a measured structure had an imaginary mode, and in 7 crystals whose lowest mode was at 20i to 73i cm⁻¹, VASP's lay within 9 cm⁻¹ of it."}, "notes": ["The remaining notes are on the crystal's structure and ground state.", "In our tests on compounds of Rh, Ir, Pd, Pt or Au with oxygen or a halogen, the gap in r²SCAN was typically 30 to 50% narrower than HSE06's, which may itself be too wide."], "caution": "Some of these results are doubtful; see the notes after them.", "structure": {"cell": {"a": 7.476, "c": 7.179}, "sites": [["Ba", "3a", 0, 0, 0], ["Pd", "3b", 0, 0, 0.5], ["F", "18h", 0.1167, 0.8833, 0.664]], "relaxed_in": "r²SCAN", "starting_structure": "a calculated one from the Open Quantum Materials Database"}, "values": {"conductivity_W_per_m_K": null}, "ground_state": {"method": "r²SCAN", "program": "our DFT code", "energy_above_hull_meV_per_atom": 0, "magnetic_order": "none"}, "notes_on_the_results": {"notes": ["No conductivity was calculated, since the Boltzmann equation needs every phonon to be real.", "There are imaginary modes at 1 of the 8 wavevectors that were calculated. The lowest calculated mode is 50i cm⁻¹ at Γ. It has 100% of its kinetic energy on F, and moves the atoms mostly perpendicular to c. F moves furthest. So the crystal would distort at 0 K, unless zero-point motion prevents it. Heat can make such a structure stable, which harmonic phonons can't show."]}, "run_times": {"this_property": ["Our DFT code, r²SCAN single point, 28 runs: from 11 s (8 atoms, 160 k-points) to 41 s (16 atoms, 80 k-points) on 4 vCPUs (AMD EPYC), summing to 14 min.", "Our DFT code, r²SCAN single point, 27 runs (32 atoms, 40 k-points): 15 to 29 s each on 16 vCPUs (AMD EPYC), summing to 9.5 min.", "Our DFT code, r²SCAN DFPT permittivity and Born charges with their ground state (8 atoms, 175 k-points, further k-points of its own for the field's response): 8 s on 16 vCPUs (AMD EPYC).", "phonopy, phonon spectrum and thermal properties from given force constants (8 atoms): 3 s on 4 vCPUs (AMD EPYC).", "phonopy, phonon density of states from given force constants (8 atoms): 2 s on 4 vCPUs (AMD EPYC).", "Together these used 3.5 vCPU-hours."]}}